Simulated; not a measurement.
{"step": "MoF5* + Si* → MoF4* + SiF*", "covered_by": "Si*, 12 in the cell, or 8.9 a nm²", "face": "Mo₃Si(110)", "about": "Part of a network of reactions for the thermal atomic layer deposition of Mo3Si on itself. The slab was cut from the crystal at rev-vdW-DF2's lattice (a = 4.891 Å), and is 6.7 Å thick, with its lowest 44% of atoms held and Si outermost. In rev-vdW-DF2 it had the lowest surface energy of 15 endings of 5 low-index faces that aren't polar, each in its smallest cell, at chemical potentials midway between those of the film's equilibria with its two neighbouring solids. In rev-vdW-DF2's tests of this slab with Cl, CO and an adatom, a finer k-mesh than the energies' moved an energy of adsorption by up to 0.008 eV (0.5%), a wider cell (where the site was the same) by 0.005 eV (0.3%), and more held layers by 0.05 eV (3.1%), where the percentages are of those energies' mean size.", "method": "Plane-wave PAW DFT in our DFT code. rev-vdW-DF2 made the structures and vibrations, from starts that learned potentials proposed, and r²SCAN+rVV10, optB88-vdW and RPBE are single points on those structures. optB88-vdW is close kin to rev-vdW-DF2, so their agreement shows little. RPBE has no dispersion, so it binds large fragments too weakly, to the slab and to each other. A star marks what is adsorbed. Energies are electronic, with no zero-point energy unless they say so. PET-MAD ran with D3 dispersion. The slab is Mo48Si24, with its lowest 32 atoms held, in a cell of 1.35 nm² by 25 Å, with a dipole correction. Its k-mesh is 2×2 shifted for structures and 3×3 shifted for energies, which are extrapolated from a Gaussian smearing of 0.2 eV. Each energy had a search for lower electronic states. rev-vdW-DF2's also tested for a magnet, and the other methods have spin only where it found one. In a bond or a structure the slab's atoms are marked (s) and the layer's (l), and z is from the slab's highest atom under the layer alone. Atoms count as bonded within 1.22 times the sum of their covalent radii plus 0.1 Å, and hollows of different stacking aren't told apart. Wavenumbers are with the slab held still, so by the reduced mass the stretch of a bond to one of its atoms is too low, by up to about half where that atom is much the lighter. The layer is held still too, so the stretch of a heavy atom's bond to one of its light atoms can be several times too low. The layer serves as the surface. Its atoms stay near their places in the lowest arrangement found in which all touch the slab, and none of the slab's moves by over about 1.8 Å. Each energy is taken against that layer alone. Whatever the equation names is added to the whole layer. Whether such a layer would form, or last at a process's temperature, isn't tested here. Each reactant and product is at its lowest found, in a cell of its own with the whole layer.", "the_layer_alone_in_rev-vdW-DF2": {"copies_by_their_bonds": {"Si to 3 Mo and 2 Si": 6, "Si to 2 Mo and 2 Si": 4, "Si to 3 Mo and 1 Si": 2}, "contacts_of_bonding_length_between_copies": {"Si–Si": 9}}, "search": "The learned potential PET-MAD began 18 scans and 40 guesses with the bonds half made, and refined the lowest. DFT tried 2 of its lowest paths, and a lower one may exist. Moves between sites are taken to be faster than the step.", "known_errors": ["Against 15 barriers of small molecules on Ru, Rh, Ir and NiAl, derived from measurements (three are those of functionals that match molecular beams, one of them RPBE), the mean absolute error was 0.41 eV (46% of the mean size) in rev-vdW-DF2, 0.50 (55%) in r²SCAN+rVV10, 0.35 (39%) in optB88-vdW and 0.16 (18%) in RPBE. On average rev-vdW-DF2 put the 7 from the gas 0.56 eV (77%) too low, the 5 splittings on the surface 0.29 eV (31%) too low and the 3 recombinations 0.28 eV (22%) too high. In rev-vdW-DF2, 29 differences between them of over 0.2 eV (0.87 on average) were 58% off, and 86% had the right sign. So rev-vdW-DF2 missed our pass mark (0.2 eV and 25%, with differences under 50% off and 85% right in sign). RPBE met it. Trends between faces are barely tested. No measured case had a halogen, a precursor or a large ligand, or was on Mo or a silicide.", "In all 26 whole reactions that were checked against tabulated enthalpies (of metal halides, carbonyls and RuO₄), all four methods put the way from the gaseous precursor to the film too far uphill, by a mean 1.6 to 1.9 eV a molecule (47% to 57% of the mean size). Their spread doesn't show this error, and how it's shared among the steps is unknown.", "That check is of clean faces. Among spectators only two values were checked, water's binding among O on Ru and CO's barrier to burning among O on Rh (with 0.44 of a layer, against the measured 0.5), and the mean absolute error was 0.18 eV (20% of the mean size) in rev-vdW-DF2, 0.33 (37%) in r²SCAN+rVV10, 0.18 (21%) in optB88-vdW and 0.27 (30%) in RPBE. These are too few for a pass.", "A lower arrangement may exist. A fragment that is no step's reactant has seldom had such a start.", "Of 161 random states and tops on covered faces, a search twice as long from another seed found one lower by over 0.1 eV for 29 (18%), by 1.12 eV at most, and only a higher one for 25. It found one for 1 of the 2 that had none.", "In 14 random cases with no spin in the narrower cells, VASP's r²SCAN+rVV10 gave the saddles' heights over their two ends within 0.008 eV of this program's on average (1.0% of their mean size), and 0.04 eV at worst."], "outcome": "On the lowest proposed path DFT couldn't converge this step's saddle, so the barrier is only an estimate, which may be too high or too low. The top is no stationary point: DFT relaxed it with its reacting coordinates held where PET-MAD's path was highest, and with springs on any other bond within the adsorbate that was about to part. ", "in_rev-vdW-DF2": {"apart": {"MoF5*": "Mo to 3 Si; F to 1 Si (×3)", "Si*": "Si to 1 Mo and 3 Si"}, "at_the_top": {"bonds_to_the_slab_Å": {"Mo1–Si(l)": [2.43, 2.53], "F5–Si(l)": [1.7], "F6–Si(l)": [1.86], "Si7–Si(l)": [2.33, 2.75], "Si7–Si(s)": [2.46, 2.87], "Si7–Mo(s)": [2.52, 2.59]}, "own_bonds_Å": {"Mo1–F2": 1.88, "Mo1–F3": 1.85, "Mo1–F4": 1.9, "Mo1–F5": 2.43, "F6–Si7": 2.08}, "bader_charge_e": -1.66, "bader_charges_e": {"Mo1": 1.64, "F2": -0.61, "F3": -0.58, "F4": -0.63, "F5": -0.84, "F6": -0.87, "Si7": 0.24}, "work_function_eV": {"the_layer_alone": 4.97, "with_it": 5.15}, "moment_of_the_cell_μB": 0.59, "wavenumbers_cm-1": "207i 34 61 84 108 122 141 143 154 171 178 196 210 248 254 340 383 511 582 617 662", "structure_Å": "Mo1 0.00 0.00 3.51; F2 1.85 0.08 3.87; F3 -0.72 -1.32 4.59; F4 -0.36 1.86 3.47; F5 -2.35 0.05 2.90; F6 1.11 -2.72 2.63; Si7 2.83 -2.80 1.45; Si(l) 0.51 -1.34 1.55; Si(l) -1.47 0.19 1.46; Mo(s) 2.92 -4.34 -0.63; Mo(s) 2.17 -1.30 -0.46; Si(s) 0.55 -3.53 -0.12; Si(s) 4.62 -2.06 -0.07; Si(l) 4.62 -4.29 1.45"}}, "notes": ["The equation's Si* is a further atom on the whole layer, which is often bound more weakly than the layer's own, and its coverage isn't the layer's. Handing the same piece to the layer's own atoms is another step, the plain splitting.", "The clean face's top is no saddle."], "doubts": ["Some of these results are doubtful; see the notes after them."], "notes_on_the_results": {"doubts": ["In rev-vdW-DF2 1 of 4 starts of MoF5* on the clean face didn't stay as they were. The lowest of those became MoF4* + F*, 0.06 eV above the given state, which may be short-lived."]}, "run_times": ["a search for a fragment's layers with the learned potential PET-MAD (104 atoms): 2,033 s on 16 vCPUs (AMD EPYC).", "anneals by molecular dynamics, and relaxations with a learned potential, and not DFT (84 atoms): 94 s on one shared H100.", "relaxations with a learned potential, and not DFT (84 atoms): 1 s on one shared H100.", "rev-vdW-DF2 relaxation of a slab in our DFT code, 5 runs (84 atoms): 54 to 101 s each on 16 vCPUs (AMD EPYC, Intel Xeon).", "rev-vdW-DF2 single point on a slab in our DFT code, with a search for lower electronic states, 4 runs (84 to 91 atoms): 22 to 727 s each on 16 vCPUs (AMD EPYC, Intel Xeon).", "a search for a fragment's poses with the learned potential PET-MAD (90 atoms): 1,178 s on 16 vCPUs (AMD EPYC).", "a search for a step's saddles with the learned potential PET-MAD (91 atoms): 2,036 s on 16 vCPUs (Intel Xeon).", "rev-vdW-DF2 search for a saddle and its ends in our DFT code, with the learned potential PET-MAD choosing the steps (91 atoms): 6,430 s on 16 vCPUs (Intel Xeon).", "r²SCAN+rVV10 single point on a slab in our DFT code, with a search for lower electronic states, 2 runs (84 to 91 atoms): 233 to 855 s each on 16 vCPUs (Intel Xeon).", "optB88-vdW single point on a slab in our DFT code, with a search for lower electronic states, 2 runs (84 to 91 atoms): 70 to 537 s each on 16 vCPUs (Intel Xeon).", "RPBE single point on a slab in our DFT code, with a search for lower electronic states, 2 runs (84 to 91 atoms): 61 to 596 s each on 16 vCPUs (Intel Xeon).", "rev-vdW-DF2 force constants of an adsorbate by finite differences in our DFT code, 2 runs (91 atoms): 764 to 861 s each on 16 vCPUs (Intel Xeon)."]}